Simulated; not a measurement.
{"series": "Responses to fields and strains: ZrO2 with n Ge on cation sites, in a cell of 32 formula units, as a (111) film at -2% strain", "what_changes": "the number n", "about": "These values are gathered from the members' own records, and the series may have further members that aren't given here. A pair of members is compared in the methods that have both. The methods disagree on it if two put it in opposite orders, each by more than any stated margin, and it's otherwise too close to tell if one is within that margin. Signs are counted likewise. A percentage is null where the mean size is within the margin. Agreement between methods doesn't show that they're right.", "quantities": [{"quantity": "the polar phase's static permittivity normal to the film", "methods_and_checks": ["DFT, for one domain at 0 K, from structures that the learned potential PET-MAD proposed. Each functional has its own relaxations. Against measurements, the static permittivity of stress-free cells in r²SCAN+rVV10 had errors of −31 to +145% (8 values) in HfO2 and its alloys and −11 to +27% (6 values) in ZrO2 and its alloys."], "members": [{"member": "n = 0 (Zr32O64)", "r²SCAN+rVV10": 25.0, "r²SCAN": 25.9, "PBEsol": 26.3, "LDA": 24.5}, {"member": "n = 2 (Zr30Ge2O64)", "r²SCAN+rVV10": 30.6, "r²SCAN": 33.6, "PBEsol": 32.2, "LDA": 28.6}], "agreement": {"margin": 0.3, "all methods": {"on_each_member's_sign": {"agree": 2, "disagree": 0}, "on_each_pair's_order": {"agree": 1, "disagree": 0}}, "r²SCAN against r²SCAN+rVV10": {"on_each_member's_sign": {"agree": 2, "disagree": 0}, "on_each_pair's_order": {"agree": 1, "disagree": 0}, "mean_difference": 1.95, "mean_absolute_difference_as_percent_of_the_mean_size": 7.0, "mean_absolute_difference_in_changes_between_members_as_percent_of_their_mean_size": 37.5}, "PBEsol against r²SCAN+rVV10": {"on_each_member's_sign": {"agree": 2, "disagree": 0}, "on_each_pair's_order": {"agree": 1, "disagree": 0}, "mean_difference": 1.45, "mean_absolute_difference_as_percent_of_the_mean_size": 5.2, "mean_absolute_difference_in_changes_between_members_as_percent_of_their_mean_size": 5.4}, "LDA against r²SCAN+rVV10": {"on_each_member's_sign": {"agree": 2, "disagree": 0}, "on_each_pair's_order": {"agree": 1, "disagree": 0}, "mean_difference": -1.25, "mean_absolute_difference_as_percent_of_the_mean_size": 4.5, "mean_absolute_difference_in_changes_between_members_as_percent_of_their_mean_size": 26.8}}}, {"quantity": "the polar phase's e33, in C/m²", "methods_and_checks": ["DFT, for one domain at 0 K, from structures that the learned potential PET-MAD proposed. Each functional has its own relaxations. Signs are for an axis along the polarisation, as counted from the fluorite structure. This quantity wasn't checked against measurements in HfO2 or ZrO2."], "members": [{"member": "n = 0 (Zr32O64)", "r²SCAN+rVV10": -2.21, "r²SCAN": -1.94, "PBEsol": -2.08, "LDA": -2.4}, {"member": "n = 2 (Zr30Ge2O64)", "r²SCAN+rVV10": -2.97, "r²SCAN": -2.7, "PBEsol": -2.85, "LDA": -3.1}], "agreement": {"margin": 0.015, "all methods": {"on_each_member's_sign": {"agree": 2, "disagree": 0}, "on_each_pair's_order": {"agree": 1, "disagree": 0}}, "r²SCAN against r²SCAN+rVV10": {"on_each_member's_sign": {"agree": 2, "disagree": 0}, "on_each_pair's_order": {"agree": 1, "disagree": 0}, "mean_difference": 0.27, "mean_absolute_difference_as_percent_of_the_mean_size": 10.4, "mean_absolute_difference_in_changes_between_members_as_percent_of_their_mean_size": 0.0}, "PBEsol against r²SCAN+rVV10": {"on_each_member's_sign": {"agree": 2, "disagree": 0}, "on_each_pair's_order": {"agree": 1, "disagree": 0}, "mean_difference": 0.125, "mean_absolute_difference_as_percent_of_the_mean_size": 4.8, "mean_absolute_difference_in_changes_between_members_as_percent_of_their_mean_size": 1.3}, "LDA against r²SCAN+rVV10": {"on_each_member's_sign": {"agree": 2, "disagree": 0}, "on_each_pair's_order": {"agree": 1, "disagree": 0}, "mean_difference": -0.16, "mean_absolute_difference_as_percent_of_the_mean_size": 6.2, "mean_absolute_difference_in_changes_between_members_as_percent_of_their_mean_size": 7.9}}}, {"quantity": "the polar phase's d33 with its plane clamped, in pm/V", "methods_and_checks": ["DFT, for one domain at 0 K, from structures that the learned potential PET-MAD proposed. Each functional has its own relaxations. Signs are for an axis along the polarisation, as counted from the fluorite structure. This quantity wasn't checked against measurements in HfO2 or ZrO2."], "members": [{"member": "n = 0 (Zr32O64)", "r²SCAN+rVV10": -3.53, "r²SCAN": -3.79, "PBEsol": -3.43, "LDA": -3.14}, {"member": "n = 2 (Zr30Ge2O64)", "r²SCAN+rVV10": -12.95, "r²SCAN": -16.82, "PBEsol": -13.67, "LDA": -7.94}], "agreement": {"margin": 0.05, "all methods": {"on_each_member's_sign": {"agree": 2, "disagree": 0}, "on_each_pair's_order": {"agree": 1, "disagree": 0}}, "r²SCAN against r²SCAN+rVV10": {"on_each_member's_sign": {"agree": 2, "disagree": 0}, "on_each_pair's_order": {"agree": 1, "disagree": 0}, "mean_difference": -2.07, "mean_absolute_difference_as_percent_of_the_mean_size": 25.1, "mean_absolute_difference_in_changes_between_members_as_percent_of_their_mean_size": 38.3}, "PBEsol against r²SCAN+rVV10": {"on_each_member's_sign": {"agree": 2, "disagree": 0}, "on_each_pair's_order": {"agree": 1, "disagree": 0}, "mean_difference": -0.31, "mean_absolute_difference_as_percent_of_the_mean_size": 5.0, "mean_absolute_difference_in_changes_between_members_as_percent_of_their_mean_size": 8.7}, "LDA against r²SCAN+rVV10": {"on_each_member's_sign": {"agree": 2, "disagree": 0}, "on_each_pair's_order": {"agree": 1, "disagree": 0}, "mean_difference": 2.7, "mean_absolute_difference_as_percent_of_the_mean_size": 32.8, "mean_absolute_difference_in_changes_between_members_as_percent_of_their_mean_size": 49.0}}}, {"quantity": "the tetragonal phase's static permittivity normal to the film, with its fourfold axis at about 55° to the film's normal", "methods_and_checks": ["DFT, for one domain at 0 K, from structures that the learned potential PET-MAD proposed. Each functional has its own relaxations. Against measurements, the static permittivity of stress-free cells in r²SCAN+rVV10 had errors of −31 to +145% (8 values) in HfO2 and its alloys and −11 to +27% (6 values) in ZrO2 and its alloys."], "members": [{"member": "n = 0 (Zr32O64)", "r²SCAN+rVV10": 66.5, "r²SCAN": 67.0, "PBEsol": 71.1, "LDA": 49.6}, {"member": "n = 2 (Zr30Ge2O64)", "note": "In r²SCAN the tetragonal cell has distorted with the cell's own period, and only 73% of the Hf and Zr that could have eight bonds keep them. That can halve its permittivity.", "r²SCAN+rVV10": 60.4, "r²SCAN": 80.9, "PBEsol": 65.1, "LDA": 44.9}], "agreement": {"margin": 0.5, "all methods": {"on_each_member's_sign": {"agree": 2, "disagree": 0}, "on_each_pair's_order": {"agree": 0, "disagree": 1}}, "r²SCAN against r²SCAN+rVV10": {"on_each_member's_sign": {"agree": 2, "disagree": 0}, "on_each_pair's_order": {"agree": 0, "disagree": 1}, "mean_difference": 10.5, "mean_absolute_difference_as_percent_of_the_mean_size": 16.5, "mean_absolute_difference_in_changes_between_members_as_percent_of_their_mean_size": 327.9}, "PBEsol against r²SCAN+rVV10": {"on_each_member's_sign": {"agree": 2, "disagree": 0}, "on_each_pair's_order": {"agree": 1, "disagree": 0}, "mean_difference": 4.65, "mean_absolute_difference_as_percent_of_the_mean_size": 7.3, "mean_absolute_difference_in_changes_between_members_as_percent_of_their_mean_size": 1.6}, "LDA against r²SCAN+rVV10": {"on_each_member's_sign": {"agree": 2, "disagree": 0}, "on_each_pair's_order": {"agree": 1, "disagree": 0}, "mean_difference": -16.2, "mean_absolute_difference_as_percent_of_the_mean_size": 25.5, "mean_absolute_difference_in_changes_between_members_as_percent_of_their_mean_size": 23.0}}}]}